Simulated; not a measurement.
{"formula": "MoCr4Ru", "space_group": "F-43m", "property": "Mössbauer parameters", "of": {"nucleus": "99Ru"}, "method": {"name": "r²SCAN", "program": "dft", "known_error": "In our tests its isomer shifts missed 11 measured ones by 0.06 mm/s on average, of a range of 1.9."}, "notes": ["The parameters are for atoms at rest. Velocities are for the γ ray of 89.4 keV.", "The isomer shift is against Ru metal, from the density at the nucleus by a straight line that is fitted to the measured shifts of 11 sites. Four of those are complex ions, which we calculated in salts of our own choice.", "The remaining notes are on the crystal's structure and ground state.", "r²SCAN puts the magnetic metals Cr, Fe and Co too low in energy beside many of their compounds, so one that has been made can seem unstable, most of all where that element is among its competing phases."], "values": {"sites": {"Ru": {"isomer_shift_mm_per_s": -0.04, "quadrupole_coupling_mm_per_s": 0}}}, "structure": {"cell": {"a": 6.695}, "sites": [["Mo", "4a", 0, 0, 0], ["Cr", "16e", 0.6264, 0.6264, 0.6264], ["Ru", "4c", 0.25, 0.25, 0.25]], "relaxed_in": "r²SCAN", "starting_structure": "a calculated one from the Alexandria database"}, "ground_state": {"method": "r²SCAN", "program": "dft", "energy_above_hull_meV_per_atom": 297, "magnetic_order": "none"}, "notes_on_the_results": {"notes": ["By Löwdin's projections, Ru's d orbitals hold 7.21 electrons. These counts move charge from anions to cations, so they compare only between sites with like neighbours, and to about 0.03 electron."]}, "run_times": {"this_property": ["r²SCAN single point with electric field gradients, 2 runs (6 atoms): 9 s (14×14×14 k-mesh) and 33 s (17×17×17 k-mesh) on 4 vCPUs.", "r²SCAN single point (6 atoms, 11×11×11 k-mesh): 6 s on 4 vCPUs (AMD EPYC).", "Together these used 3.2 vCPU-minutes."]}}